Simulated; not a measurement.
{"formula": "AgIn5Se8", "space_group": "P-42m", "property": "infrared spectrum", "method": {"name": "r²SCAN+rVV10, from the harmonic vibrations at Γ and the Born charges, with the response to a field in r²SCAN", "program": "dft", "known_error": "In our tests of r²SCAN on 200 measured infrared and Raman lines of 41 crystals, half of the frequencies were within 1.6% and nine in ten within 7%, soft ones worst, but no intensity was compared with a measurement."}, "notes": ["By symmetry, the optical modes are 5A1 + 3B1, seen in Raman spectra alone; 6B2 + 11E, seen in both Raman and infrared spectra; and 3A2, seen in neither.", "Only a few kinds of bond are examined in naming a mode's motion, so it may also stretch others.", "The lines are at their harmonic, transverse frequencies. Stability away from Γ wasn't calculated. Intensities are areas, averaged over directions and for a mole of the formula as it's written. A relative one has the largest as 100, and is null where symmetry forbids the line. Brackets give the direction of the field that is absorbed. Only the main shares of the kinetic energy are given.", "The remaining notes are on the crystal's structure and ground state.", "A real form can lie above another if it is made at high pressure or temperature. DFT can also misrank two forms, as r²SCAN puts rutile above anatase, and hcp Co above bcc.", "r²SCAN+rVV10 puts Cu's and Ag's filled d levels too high, so such a compound's gap is typically 0.6 to 1.1 eV too narrow, and can close."], "caution": "Some of these results are doubtful; see the notes after them.", "values": {"infrared_active_lines": 17, "strongest_line_cm-1": 170, "its_intensity_km_per_mol": 396, "total_intensity_km_per_mol": 2296, "highest_polar_longitudinal_frequency_cm-1": 237, "lines": [{"frequency_cm-1": 33, "symmetry": "E (⊥ c)", "relative_intensity": 2, "raman_active": true, "kinetic_energy": "Ag 48%, Se 40%"}, {"frequency_cm-1": 41, "symmetry": "E (⊥ c)", "relative_intensity": 2, "raman_active": true, "kinetic_energy": "In 66%, Se 34%"}, {"frequency_cm-1": 44, "symmetry": "B2 (∥ c)", "relative_intensity": 3, "raman_active": true, "kinetic_energy": "Ag 68%, Se 27%"}, {"frequency_cm-1": 52, "symmetry": "A2", "relative_intensity": null, "raman_active": false, "kinetic_energy": "In 66%, Se 34%"}, {"frequency_cm-1": 58, "symmetry": "E (⊥ c)", "relative_intensity": 3, "raman_active": true, "kinetic_energy": "In 62%, Se 38%"}, {"frequency_cm-1": 62, "symmetry": "A1", "relative_intensity": null, "raman_active": true, "kinetic_energy": "Se 55%, In 45%"}, {"frequency_cm-1": 62, "symmetry": "B1", "relative_intensity": null, "raman_active": true, "kinetic_energy": "In 71%, Se 29%"}, {"frequency_cm-1": 79, "symmetry": "E (⊥ c)", "relative_intensity": 3, "raman_active": true, "kinetic_energy": "Se 56%, In 43%"}, {"frequency_cm-1": 81, "symmetry": "E (⊥ c)", "relative_intensity": 2, "raman_active": true, "kinetic_energy": "Se 49%, In 48%"}, {"frequency_cm-1": 89, "symmetry": "B2 (∥ c)", "relative_intensity": 9, "raman_active": true, "kinetic_energy": "In 55%, Se 43%"}, {"frequency_cm-1": 129, "symmetry": "A1", "relative_intensity": null, "raman_active": true, "kinetic_energy": "Se 100%"}, {"frequency_cm-1": 135, "symmetry": "B2 (∥ c)", "relative_intensity": 3, "raman_active": true, "kinetic_energy": "Se 83%"}, {"frequency_cm-1": 138, "symmetry": "E (⊥ c)", "relative_intensity": 53, "raman_active": true, "kinetic_energy": "Se 50%, Ag 39%", "motion": "stretches Ag–Se"}, {"frequency_cm-1": 155, "symmetry": "A1", "relative_intensity": null, "raman_active": true, "kinetic_energy": "Se 97%"}, {"frequency_cm-1": 156, "symmetry": "B2 (∥ c)", "relative_intensity": 0, "raman_active": true, "kinetic_energy": "Se 86%", "motion": "stretches Ag–Se"}, {"frequency_cm-1": 170, "symmetry": "E (⊥ c)", "relative_intensity": 100, "raman_active": true, "kinetic_energy": "Se 67%, In 32%", "motion": "stretches In–Se"}, {"frequency_cm-1": 172, "symmetry": "A2", "relative_intensity": null, "raman_active": false, "kinetic_energy": "Se 93%", "motion": "stretches In–Se"}, {"frequency_cm-1": 179, "symmetry": "E (⊥ c)", "relative_intensity": 19, "raman_active": true, "kinetic_energy": "Se 55%, In 45%", "motion": "stretches In–Se"}, {"frequency_cm-1": 183, "symmetry": "A1", "relative_intensity": null, "raman_active": true, "kinetic_energy": "Se 99%", "motion": "stretches In–Se"}, {"frequency_cm-1": 184, "symmetry": "B1", "relative_intensity": null, "raman_active": true, "kinetic_energy": "Se 96%", "motion": "stretches In–Se"}, {"frequency_cm-1": 198, "symmetry": "B2 (∥ c)", "relative_intensity": 61, "raman_active": true, "kinetic_energy": "Se 70%, In 30%", "motion": "stretches In–Se"}, {"frequency_cm-1": 205, "symmetry": "E (⊥ c)", "relative_intensity": 88, "raman_active": true, "kinetic_energy": "Se 54%, In 46%", "motion": "stretches In–Se"}, {"frequency_cm-1": 212, "symmetry": "E (⊥ c)", "relative_intensity": 47, "raman_active": true, "kinetic_energy": "In 52%, Se 48%", "motion": "stretches In–Se"}, {"frequency_cm-1": 214, "symmetry": "B2 (∥ c)", "relative_intensity": 91, "raman_active": true, "kinetic_energy": "In 59%, Se 41%", "motion": "stretches In–Se"}, {"frequency_cm-1": 219, "symmetry": "A2", "relative_intensity": null, "raman_active": false, "kinetic_energy": "Se 73%, In 27%", "motion": "stretches In–Se"}, {"frequency_cm-1": 220, "symmetry": "E (⊥ c)", "relative_intensity": 94, "raman_active": true, "kinetic_energy": "Se 61%, In 39%", "motion": "stretches In–Se"}, {"frequency_cm-1": 225, "symmetry": "B1", "relative_intensity": null, "raman_active": true, "kinetic_energy": "Se 74%, In 26%", "motion": "stretches In–Se"}, {"frequency_cm-1": 235, "symmetry": "A1", "relative_intensity": null, "raman_active": true, "kinetic_energy": "In 51%, Se 49%", "motion": "stretches In–Se"}]}, "structure": {"cell": {"a": 5.799, "c": 11.761}, "sites": [["Ag", "1a", 0, 0, 0], ["In", "1b", 0.5, 0.5, 0.5], ["In", "4m", 0, 0.5, 0.2453], ["Se", "4n", 0.225, 0.225, 0.3883], ["Se", "4n", 0.2754, 0.2754, 0.8836]], "relaxed_in": "r²SCAN+rVV10", "starting_structure": "a measured one from the Crystallography Open Database"}, "ground_state": {"method": "r²SCAN+rVV10", "program": "dft", "energy_above_hull_meV_per_atom": 6, "magnetic_order": "none"}, "notes_on_the_results": {"notes": ["The second strongest line, at 220 cm⁻¹, is 94% as strong as the strongest, so a small error could make them change places.", "The Born charges, as means over directions and each element's atoms, are 1.13 for Ag, 2.82 for In and −1.90 for Se. A line's dipole needn't follow from the mean Born charges, since their principal values run from −2.67 to −0.95 for Se.", "The remaining notes are on the crystal's structure and ground state.", "The crystal lies 6 meV per atom above another structure of this formula, one built by analogy with a form of AgIn₅S₈, in space group F-43m."]}, "run_times": {"this_property": ["r²SCAN+rVV10 finite-difference Γ-point phonons with their ground state (14 atoms, 100 k-points): 3.8 min on 16 vCPUs (AMD EPYC).", "r²SCAN DFPT permittivity and Born charges with their ground state (14 atoms, 100 k-points, 405-point k-mesh for the density and further k-points of its own for the field's response): 3.0 min on 16 vCPUs (AMD EPYC).", "Together these used 1.8 vCPU-hours."]}}